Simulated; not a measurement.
{"formula": "Sr2MnRh4Ge3", "space_group": "P-4m2", "property": "relaxed structure and formation energy", "method": {"name": "r²SCAN", "program": "dft", "known_error": "On magnetic metals in our tests, it missed measured formation enthalpies by 0.08 eV per atom and volumes by 2% on average. Its competing phases and elements may have used any of our builds. Put on one zero, their energies agreed within 0.13 meV per atom in nine of ten, but about one magnetic run in fifty ended in another state."}, "notes": ["A learned potential took the relaxation's first steps, and DFT finished it. No distortion of lower symmetry was looked for, except any that an order of spins or orbitals brings, so the crystal may be unstable against one.", "The hull is built from a list of measured and predicted phases of these elements, in the same method. Most of those were relaxed by a learned potential and then loosely by DFT, which in a few left the potential's cell as it was.", "In our tests the cohesive energies of 22 transition metals missed by 0.4 eV per atom on average, and a compound carries its elements' errors in proportion.", "The states at the Fermi level are averaged over about 0.1 eV.", "A label such as Rh1 counts that element's sites, in the structure's order.", "Our list of phases has no other structure of this formula, so none was compared.", "r²SCAN can give a metal moments that are too large, or that the real one lacks, and can choose the wrong order."], "values": {"formation_energy_eV_per_atom": -0.724, "energy_above_hull_meV_per_atom": 12, "cohesive_energy_eV_per_atom": 4.75, "band_gap_eV": 0.0, "states_at_fermi_level_per_eV_per_atom": 0.38, "unenhanced_sommerfeld_coefficient_mJ_per_K2_per_mol_of_atoms": 0.89, "density_g_per_cm3": 7.64, "volume_Å3_per_atom": 18.7, "magnetic_order": "antiferromagnetic", "kind_of_order_is_decided_in_this_method": true, "net_moment_μB_per_formula_unit": 0.0, "dimensions_of_bonding": 3, "is_polar": false, "nearest_neighbours_Å": {"Rh–Ge": 2.48, "Mn–Rh": 2.52, "Sr–Rh": 3.25}, "neighbours": {"Sr": "8 Rh (4 at 3.25 and 4 at 3.34 Å), 6 Ge (4 at 3.27 and 2 at 3.36 Å) and 2 Mn at 3.36 Å [1 more Ge at 3.85 Å]", "Mn": "4 Rh at 2.52 Å, 4 Ge at 3.01 Å and 4 Sr at 3.36 Å [distorted cuboctahedron]", "Rh1 and Rh2": "4 Ge at 2.48 Å, 4 Rh at 3.01 Å and 4 Sr at 3.34 Å", "Rh3": "2 Mn at 2.52 Å, 3 Ge (2 at 2.52 and 1 at 2.54 Å) and 4 Sr at 3.25 Å", "Ge1": "4 Rh at 2.52 Å, 4 Mn at 3.01 Å and 4 Sr at 3.36 Å [distorted cuboctahedron]", "Ge2": "5 Rh (4 at 2.48 and 1 at 2.54 Å) and 4 Sr at 3.27 Å [1 more Sr at 3.85 Å]"}, "shortest_distances_of_other_pairs_Å": {"Ge–Ge": 3.94}, "lowest_mixture_of_other_formulas": [{"formula": "SrRh2Ge2", "space_group": "I4/mmm", "share_of_atoms": 0.5, "formation_energy_eV_per_atom": -0.85, "structure_is_from": "the Materials Project"}, {"formula": "SrRhGe", "space_group": "P4/nmm", "share_of_atoms": 0.3, "formation_energy_eV_per_atom": -0.758, "structure_is_from": "OQMD"}, {"formula": "MnRh", "space_group": "Pm-3m", "share_of_atoms": 0.2, "formation_energy_eV_per_atom": -0.42, "structure_is_from": "the Materials Project"}], "energy_above_that_mixture_meV_per_atom": 12}, "structure": {"cell": {"a": 4.25, "c": 10.351}, "sites": [["Sr", "2g", 0, 0.5, 0.2511], ["Mn", "1a", 0, 0, 0], ["Rh", "1c", 0.5, 0.5, 0.5], ["Rh", "1d", 0, 0, 0.5], ["Rh", "2g", 0, 0.5, 0.8691], ["Ge", "1b", 0.5, 0.5, 0], ["Ge", "2g", 0, 0.5, 0.6233]], "relaxed_in": "r²SCAN", "before_relaxation": {"source": "a calculated one from the Alexandria database", "space_group": "P-4m2", "cell": {"a": 4.249, "c": 10.57}, "sites": [["Sr", "2g", 0, 0.5, 0.2514], ["Mn", "1a", 0, 0, 0], ["Rh", "1c", 0.5, 0.5, 0.5], ["Rh", "1d", 0, 0, 0.5], ["Rh", "2g", 0, 0.5, 0.8655], ["Ge", "1b", 0.5, 0.5, 0], ["Ge", "2g", 0, 0.5, 0.6237]]}}, "notes_on_the_results": {"notes": ["The formation energy is relative to fcc Sr (ferromagnetic in r²SCAN, unlike the real metal; the moments lower that metal by about 8 meV per Sr atom), antiferromagnetic δ-Mn (lower in r²SCAN than its usual form), fcc Rh and diamond Ge."]}, "run_times": {"relaxation_and_ground_state": ["The learned potential PET-OMat, first guess at the structure, which DFT may not use (10 atoms): 12 s on 4 vCPUs (AMD EPYC).", "r²SCAN single point, 3 runs (10 atoms, spin-polarised): from 17 s (64 k-points) to 31 s (324 k-points, light settings) on 4 vCPUs (AMD EPYC), summing to 69 s.", "r²SCAN single point, 8 runs (spin-polarised): from 21 s (10 atoms, 486 k-points) to 62 s (40 atoms, 81 k-points, light settings) on 16 vCPUs (AMD EPYC), summing to 4.3 min.", "r²SCAN relaxation, 2 runs (spin-polarised, 5 steps): 19 s (10 atoms, 196 k-points) and 38 s (20 atoms, 100 k-points) on 16 vCPUs (AMD EPYC).", "r²SCAN single point with band energies (20 atoms, 256 k-points, bands at 72 k-points, spin-polarised): 82 s on 16 vCPUs (AMD EPYC).", "Together these used 1.9 vCPU-hours."]}}